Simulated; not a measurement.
{"formula": "NaUO3", "space_group": "R3c", "property": "refractive index and optical absorption", "method": {"name": "r²SCAN+U by independent particles, moved to HSE06's gap, without excitons, local fields, phonons or spin–orbit coupling", "program": "dft", "known_error": "We have no test on magnets, and in our tests on 54 other crystals with direct gaps over 1.2 eV, it missed the refractive index measured below the gap by 3% on average."}, "notes": ["In a magnet one shift for all transitions is crude, and those within an ion's own shell, which colour many such crystals, are missing. With uranium, spin–orbit coupling could lower the edge by anything from almost nothing to about 1.2 eV, and no value from this spectrum is corrected for that. If p, d or f levels of uranium form a band edge, spin–orbit coupling mixes them, which can brighten a weak or forbidden transition, though not one that parity forbids. r²SCAN+U misplaces the f levels of uranium, so the transitions from or to them are unreliable.", "Spin–orbit coupling, which is left out, splits a partly filled f shell, and may change the gap and this spectrum markedly.", "The onsets share the error of HSE06's gap. We have no test on such magnets, and in our tests on four magnetic dioxides of actinides HSE06 missed the measured gap by 0.3 eV on average.", "The remaining notes are on the crystal's structure and ground state.", "The ground state's moments on uranium are the spins alone, without the orbital moments that spin–orbit coupling brings. The real moments on uranium, and their order, may be quite different, or they may vanish.", "In our tests on UO₂, CeO₂ and CeF₃, the gap in r²SCAN+U was about 1 to 3 eV too narrow (against the measured gaps in Chen and Kaltsoyannis, J. Phys. Chem. C 126, 11426, 2022; Lukens et al., Chemical Science, 2023; and Itoh et al., Journal of Luminescence, 2009).", "With spin–orbit coupling a gap in r²SCAN+U is usually too narrow, so it needn't be nearer the real one than the gap without.", "r²SCAN+U can choose the wrong magnetic order, or give one to a crystal that really has none."], "structure": {"cell": {"a": 5.804, "c": 14.77}, "sites": [["Na", "6a", 0, 0, 0], ["U", "6a", 0, 0, 0.2288], ["O", "18b", 0.0732, 0.342, 0.3077]], "relaxed_in": "r²SCAN+U (U = 1 eV on uranium)", "starting_structure": "a guess, made by putting other elements into another crystal's structure, and relaxing or resizing it with learned potentials"}, "values": {"refractive_index_at_long_wavelengths": 2.0, "electronic_permittivity": 4.0, "refractive_index_at_589_nm": 2.05, "birefringence_at_long_wavelengths": 0.006, "birefringence_at_589_nm": 0.007, "abbe_number": 29, "onset_of_direct_absorption_at_1_per_μm_eV": 4.94, "onset_above_band_gap_eV": 1.14, "onset_of_direct_absorption_at_10_per_μm_eV": 5.22, "direct_absorption_at_589_nm_per_μm": 0, "efficiency_of_an_ideal_solar_cell_0.5_μm_thick_by_direct_absorption_percent": 0.0}, "ground_state": {"method": "r²SCAN+U", "program": "dft", "energy_above_hull_meV_per_atom": 5, "magnetic_order": "antiferromagnetic"}, "notes_on_the_results": {"notes": ["Every transition is moved up by 1.34 eV, which makes the least direct gap 3.81 eV, as in HSE06. That is also its band gap, to within 0.02 eV.", "The transition across r²SCAN+U's least direct gap, at Γ, is forbidden or nearly so: its Kane energy 2|p|²/m is under 0.01 eV. The first transition at that point whose mean Kane energy is 1 eV or more lies 1.59 eV higher.", "Direct absorption that is under 1 per μm, but can still matter in a thick piece, begins at the least direct gap of 3.81 eV.", "The polarisations' onsets lie close together: their spread, from where one reaches 1 per μm to where all do, is 0.02 eV.", "Up to 11 eV, the mean ε₂, smoothed by 0.1 eV, has peaks of 5.0 at 5.8 eV, 5.5 at 7.4 eV, 4.8 at 8.6 eV and 4.1 at 10.2 eV.", "The remaining notes are on the crystal's structure and ground state.", "The crystal lies 5 meV per atom above another structure of this formula, a measured one (COD 1533800) in space group Pnma."]}, "run_times": {"this_property": ["HSE06 single point with band energies, 2 runs (10 atoms, 4×4×4 k-mesh, bands at 1 k-point, spin-polarised): 67 to 77 s each on 16 vCPUs (Intel Xeon).", "PBEsol+U single point, 2 runs (10 atoms, 16 k-points, spin-polarised): 10 s each on 4 vCPUs (Intel Xeon).", "PBEsol+U search for the lowest filling of the orbitals (10 atoms, 16 k-points, spin-polarised, light settings): 10 s on 4 vCPUs (Intel Xeon).", "r²SCAN+U single point with independent-particle optics, 2 runs (10 atoms, 320 k-points, spin-polarised): 32 s (1 k-point for the optics, 39 empty bands) and 3.3 min (56 empty bands, k·p interpolation between the k-points) on 16 vCPUs (Intel Xeon).", "Together these used 1.7 vCPU-hours."]}}